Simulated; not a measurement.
{"material": "amorphous La₀.₆Ta₀.₄O₁.₉ on GaN", "family": "amorphous insulators on GaN and silicon carbide", "design": {"channel": "GaN", "host": "La", "guest": "Ta", "share": 0.4, "nitrogen": 0}, "what": "one periodic stack of amorphous La₀.₆Ta₀.₄O₁.₉ and GaN(0001), with two interfaces", "formula": "Ga120La20Ta14H18N120O74", "method": "Quenched from the melt with the learned potential PET-MAD, and partly relaxed in r²SCAN with the channel's inner planes held. The barriers use this stack's line-up, HSE06 edges for the channel, and dielectric-dependent PBE0 edges for the vibrating glass. The channel is two mirrored halves, whose backs are capped with hydrogen and face each other across a gap.", "check_against_measurements": {"summary": "Barriers for holes were compared with 18 photoemission values from three groups, mostly of simple oxides on GaN. A change of insulator within one group's values was 0.63 eV off, against 1.03 eV for predicting no change, but among the metal oxides alone it was hardly better than predicting no change. Barriers for electrons failed the same check (1.6 eV off, no better than no change), and oxynitrides, the interface's own dipole and the other properties are unchecked.", "properties": {"barrier for holes": {"bar": "missed, with an error in a change of 0.63 eV, where 0.5 was allowed and predicting no change gives 1.03", "least_change_taken_as_resolved": "0.65 eV"}}, "failed": {"barrier for electrons": "an error in a change of 1.63 eV, against a bar of 0.50 and 1.60 for predicting no change"}}, "known_limit": "Against 12 measured cases on GaN and SiC, ten of this method's conduction edges were within about 0.8 eV, as often high as low. MgO's was about 3 eV too low, and that of an oxide of Al and Ti 1.5 eV too high. So a change in the barrier for electrons between insulators was no better than predicting none.", "caveats": ["By our own rule, a cell is partly crystallised if its cations' strongest Bragg peak is over half a perfect crystal's. Glassy ones have 0.15 to 0.4 of it, and some lie between.", "The hybrid's gaps of these glasses can miss those of real films by about 2 eV either way. Silica's is 9.9 eV against a measured 8.9 (Afanas'ev and Stesmans, 2000), and MgO's barriers on GaN are 2.3 eV for holes and 0.1 for electrons, against a measured 1.2 and 2.8 (Supardan and colleagues, 2019)."], "against_photoemission": "This very pair wasn't compared. In the check's La₂O₃ on GaN, the barrier for holes is 0.97 eV below one group's measured value. This design may miss by another amount.", "quench_ps": 13.8, "partly_crystallised": false, "strongest_bragg_peak_of_the_cations": 0.366, "barriers_ev": {"electrons": 1.791, "holes": 0.929}, "r2scan_gap_at_one_k_point_ev": 2.321, "largest_force_left_ev_angstrom": 0.158, "structure_from_learned_potential": {"lattice_angstrom": [[9.567, 5.524, 0.0], [-9.567, 5.524, 0.0], [0.0, 0.0, 46.33]], "sites_fractional": [["Ga", 0.0064, 0.5041, 0.6063], ["Ga", 0.1663, 0.8358, 0.6065], ["Ga", 0.0037, 0.0112, 0.6079], ["Ga", 0.1759, 0.3373, 0.6061], ["Ga", 0.3344, 0.6724, 0.6073], ["Ga", 0.3424, 0.171, 0.6069], ["Ga", 0.5019, 0.5069, 0.604], ["Ga", 0.6699, 0.8338, 0.6073], ["Ga", 0.5, 0.9998, 0.6049], ["Ga", 0.6689, 0.34, 0.5939], ["Ga", 0.8356, 0.6738, 0.6063], ["Ga", 0.8321, 0.1717, 0.6061], ["N", 0.1684, 0.6707, 0.5918], ["N", 0.3336, 0.0011, 0.5923], ["N", 0.1751, 0.1708, 0.5923], ["N", 0.3355, 0.5076, 0.5919], ["N", 0.5034, 0.8343, 0.5924], ["N", 0.5013, 0.34, 0.5899], ["N", 0.6702, 0.6703, 0.591], ["N", 0.8327, 0.0046, 0.5931], ["N", 0.666, 0.1699, 0.5901], ["N", 0.8401, 0.5069, 0.5923], ["N", 0.0013, 0.8404, 0.5928], ["N", 0.0049, 0.3361, 0.5928], ["Ga", 0.1679, 0.6679, 0.5498], ["Ga", 0.3328, 0.9999, 0.55], ["Ga", 0.1673, 0.1667, 0.5502], ["Ga", 0.3328, 0.5013, 0.5497], ["Ga", 0.5004, 0.8323, 0.5501], ["Ga", 0.4964, 0.3336, 0.5478], ["Ga", 0.6673, 0.6678, 0.5494], ["Ga", 0.8333, 0.9998, 0.5504], ["Ga", 0.6666, 0.1638, 0.548], ["Ga", 0.8381, 0.5047, 0.5485], ["Ga", 0.0009, 0.8353, 0.5503], ["Ga", 0.0011, 0.3336, 0.5502], ["N", 0.0, 0.5, 0.5357], ["N", 0.1667, 0.8333, 0.5357], ["N", 0.0, 0.0, 0.5357], ["N", 0.1667, 0.3333, 0.5357], ["N", 0.3333, 0.6667, 0.5357], ["N", 0.3333, 0.1667, 0.5357], ["N", 0.5, 0.5, 0.5357], ["N", 0.6667, 0.8333, 0.5357], ["N", 0.5, 0.0, 0.5357], ["N", 0.6667, 0.3333, 0.5357], ["N", 0.8333, 0.6667, 0.5357], ["N", 0.8333, 0.1667, 0.5357], ["Ga", 0.0, 0.5, 0.4935], ["Ga", 0.1667, 0.8333, 0.4935], ["Ga", 0.0, 0.0, 0.4935], ["Ga", 0.1667, 0.3333, 0.4935], ["Ga", 0.3333, 0.6667, 0.4935], ["Ga", 0.3333, 0.1667, 0.4935], ["Ga", 0.5, 0.5, 0.4935], ["Ga", 0.6667, 0.8333, 0.4935], ["Ga", 0.5, 0.0, 0.4935], ["Ga", 0.6667, 0.3333, 0.4935], ["Ga", 0.8333, 0.6667, 0.4935], ["Ga", 0.8333, 0.1667, 0.4935], ["N", 0.1667, 0.6667, 0.4797], ["N", 0.3333, 1.0, 0.4797], ["N", 0.1667, 0.1667, 0.4797], ["N", 0.3333, 0.5, 0.4797], ["N", 0.5, 0.8333, 0.4797], ["N", 0.5, 0.3333, 0.4797], ["N", 0.6667, 0.6667, 0.4797], ["N", 0.8333, 1.0, 0.4797], ["N", 0.6667, 0.1667, 0.4797], ["N", 0.8333, 0.5, 0.4797], ["N", 0.0, 0.8333, 0.4797], ["N", 1.0, 0.3333, 0.4797], ["Ga", 0.1667, 0.6667, 0.4374], ["Ga", 0.3333, 1.0, 0.4374], ["Ga", 0.1667, 0.1667, 0.4374], ["Ga", 0.3333, 0.5, 0.4374], ["Ga", 0.5, 0.8333, 0.4374], ["Ga", 0.5, 0.3333, 0.4374], ["Ga", 0.6667, 0.6667, 0.4374], ["Ga", 0.8333, 1.0, 0.4374], ["Ga", 0.6667, 0.1667, 0.4374], ["Ga", 0.8333, 0.5, 0.4374], ["Ga", 0.0, 0.8333, 0.4374], ["Ga", 1.0, 0.3333, 0.4374], ["N", 0.0, 0.5, 0.4236], ["N", 0.1667, 0.8333, 0.4236], ["N", 0.0, 0.0, 0.4236], ["N", 0.1667, 0.3333, 0.4236], ["N", 0.3333, 0.6667, 0.4236], ["N", 0.3333, 0.1667, 0.4236], ["N", 0.5, 0.5, 0.4236], ["N", 0.6667, 0.8333, 0.4236], ["N", 0.5, 0.0, 0.4236], ["N", 0.6667, 0.3333, 0.4236], ["N", 0.8333, 0.6667, 0.4236], ["N", 0.8333, 0.1667, 0.4236], ["Ga", 0.0, 0.5, 0.3814], ["Ga", 0.1667, 0.8333, 0.3814], ["Ga", 0.0, 0.0, 0.3814], ["Ga", 0.1667, 0.3333, 0.3814], ["Ga", 0.3333, 0.6667, 0.3814], ["Ga", 0.3333, 0.1667, 0.3814], ["Ga", 0.5, 0.5, 0.3814], ["Ga", 0.6667, 0.8333, 0.3814], ["Ga", 0.5, 0.0, 0.3814], ["Ga", 0.6667, 0.3333, 0.3814], ["Ga", 0.8333, 0.6667, 0.3814], ["Ga", 0.8333, 0.1667, 0.3814], ["N", 0.1667, 0.6667, 0.3676], ["N", 0.3333, 1.0, 0.3676], ["N", 0.1667, 0.1667, 0.3676], ["N", 0.3333, 0.5, 0.3676], ["N", 0.5, 0.8333, 0.3676], ["N", 0.5, 0.3333, 0.3676], ["N", 0.6667, 0.6667, 0.3676], ["N", 0.8333, 1.0, 0.3676], ["N", 0.6667, 0.1667, 0.3676], ["N", 0.8333, 0.5, 0.3676], ["N", 0.0, 0.8333, 0.3676], ["N", 1.0, 0.3333, 0.3676], ["H", 0.3333, 1.0, 0.3455], ["H", 0.1667, 0.1667, 0.3455], ["H", 0.3333, 0.5, 0.3455], ["H", 0.5, 0.8333, 0.3455], ["H", 0.6667, 0.6667, 0.3455], ["H", 0.6667, 0.1667, 0.3455], ["H", 0.8333, 0.5, 0.3455], ["H", 0.0, 0.8333, 0.3455], ["H", 1.0, 0.3333, 0.3455], ["Ga", 0.0007, 0.4977, 0.9977], ["Ga", 0.1612, 0.8268, 0.0011], ["Ga", 0.999, 0.9931, 0.001], ["Ga", 0.1576, 0.3253, 0.9998], ["Ga", 0.3369, 0.6666, 0.9988], ["Ga", 0.332, 0.1655, 0.0082], ["Ga", 0.4977, 0.5036, 0.9971], ["Ga", 0.6685, 0.8344, 0.0013], ["Ga", 0.4883, 0.9899, 0.0012], ["Ga", 0.6659, 0.3343, 0.0007], ["Ga", 0.8289, 0.6649, 0.0008], ["Ga", 0.829, 0.1647, 0.9998], ["N", 0.1681, 0.6628, 0.0128], ["N", 0.3247, 0.9952, 0.0154], ["N", 0.163, 0.162, 0.0147], ["N", 0.328, 0.4942, 0.0123], ["N", 0.4998, 0.8309, 0.0147], ["N", 0.4976, 0.3365, 0.0134], ["N", 0.662, 0.6631, 0.014], ["N", 0.8363, 0.0014, 0.0139], ["N", 0.659, 0.1619, 0.0134], ["N", 0.8358, 0.5001, 0.0131], ["N", 0.9966, 0.8281, 0.0152], ["N", 0.9952, 0.3314, 0.0136], ["Ga", 0.1669, 0.6651, 0.0555], ["Ga", 0.3323, 0.9978, 0.0576], ["Ga", 0.1644, 0.1662, 0.0572], ["Ga", 0.3331, 0.4996, 0.0551], ["Ga", 0.4998, 0.8324, 0.0564], ["Ga", 0.5018, 0.3364, 0.0566], ["Ga", 0.6659, 0.666, 0.056], ["Ga", 0.8336, 0.0004, 0.0561], ["Ga", 0.666, 0.1659, 0.0558], ["Ga", 0.8351, 0.5007, 0.0557], ["Ga", 0.9995, 0.8326, 0.0567], ["Ga", 0.9992, 0.3336, 0.0557], ["N", 0.0, 0.5, 0.0699], ["N", 0.1667, 0.8333, 0.0699], ["N", 0.0, 0.0, 0.0699], ["N", 0.1667, 0.3333, 0.0699], ["N", 0.3333, 0.6667, 0.0699], ["N", 0.3333, 0.1667, 0.0699], ["N", 0.5, 0.5, 0.0699], ["N", 0.6667, 0.8333, 0.0699], ["N", 0.5, 0.0, 0.0699], ["N", 0.6667, 0.3333, 0.0699], ["N", 0.8333, 0.6667, 0.0699], ["N", 0.8333, 0.1667, 0.0699], ["Ga", 0.0, 0.5, 0.1121], ["Ga", 0.1667, 0.8333, 0.1121], ["Ga", 0.0, 0.0, 0.1121], ["Ga", 0.1667, 0.3333, 0.1121], ["Ga", 0.3333, 0.6667, 0.1121], ["Ga", 0.3333, 0.1667, 0.1121], ["Ga", 0.5, 0.5, 0.1121], ["Ga", 0.6667, 0.8333, 0.1121], ["Ga", 0.5, 0.0, 0.1121], ["Ga", 0.6667, 0.3333, 0.1121], ["Ga", 0.8333, 0.6667, 0.1121], ["Ga", 0.8333, 0.1667, 0.1121], ["N", 0.1667, 0.6667, 0.1259], ["N", 0.3333, 1.0, 0.1259], ["N", 0.1667, 0.1667, 0.1259], ["N", 0.3333, 0.5, 0.1259], ["N", 0.5, 0.8333, 0.1259], ["N", 0.5, 0.3333, 0.1259], ["N", 0.6667, 0.6667, 0.1259], ["N", 0.8333, 1.0, 0.1259], ["N", 0.6667, 0.1667, 0.1259], ["N", 0.8333, 0.5, 0.1259], ["N", 0.0, 0.8333, 0.1259], ["N", 1.0, 0.3333, 0.1259], ["Ga", 0.1667, 0.6667, 0.1682], ["Ga", 0.3333, 1.0, 0.1682], ["Ga", 0.1667, 0.1667, 0.1682], ["Ga", 0.3333, 0.5, 0.1682], ["Ga", 0.5, 0.8333, 0.1682], ["Ga", 0.5, 0.3333, 0.1682], ["Ga", 0.6667, 0.6667, 0.1682], ["Ga", 0.8333, 1.0, 0.1682], ["Ga", 0.6667, 0.1667, 0.1682], ["Ga", 0.8333, 0.5, 0.1682], ["Ga", 0.0, 0.8333, 0.1682], ["Ga", 1.0, 0.3333, 0.1682], ["N", 0.0, 0.5, 0.182], ["N", 0.1667, 0.8333, 0.182], ["N", 0.0, 0.0, 0.182], ["N", 0.1667, 0.3333, 0.182], ["N", 0.3333, 0.6667, 0.182], ["N", 0.3333, 0.1667, 0.182], ["N", 0.5, 0.5, 0.182], ["N", 0.6667, 0.8333, 0.182], ["N", 0.5, 0.0, 0.182], ["N", 0.6667, 0.3333, 0.182], ["N", 0.8333, 0.6667, 0.182], ["N", 0.8333, 0.1667, 0.182], ["Ga", 0.0, 0.5, 0.2242], ["Ga", 0.1667, 0.8333, 0.2242], ["Ga", 0.0, 0.0, 0.2242], ["Ga", 0.1667, 0.3333, 0.2242], ["Ga", 0.3333, 0.6667, 0.2242], ["Ga", 0.3333, 0.1667, 0.2242], ["Ga", 0.5, 0.5, 0.2242], ["Ga", 0.6667, 0.8333, 0.2242], ["Ga", 0.5, 0.0, 0.2242], ["Ga", 0.6667, 0.3333, 0.2242], ["Ga", 0.8333, 0.6667, 0.2242], ["Ga", 0.8333, 0.1667, 0.2242], ["N", 0.1667, 0.6667, 0.238], ["N", 0.3333, 1.0, 0.238], ["N", 0.1667, 0.1667, 0.238], ["N", 0.3333, 0.5, 0.238], ["N", 0.5, 0.8333, 0.238], ["N", 0.5, 0.3333, 0.238], ["N", 0.6667, 0.6667, 0.238], ["N", 0.8333, 1.0, 0.238], ["N", 0.6667, 0.1667, 0.238], ["N", 0.8333, 0.5, 0.238], ["N", 0.0, 0.8333, 0.238], ["N", 1.0, 0.3333, 0.238], ["H", 0.3333, 1.0, 0.2601], ["H", 0.1667, 0.1667, 0.2601], ["H", 0.3333, 0.5, 0.2601], ["H", 0.5, 0.8333, 0.2601], ["H", 0.6667, 0.6667, 0.2601], ["H", 0.6667, 0.1667, 0.2601], ["H", 0.8333, 0.5, 0.2601], ["H", 0.0, 0.8333, 0.2601], ["H", 1.0, 0.3333, 0.2601], ["O", 0.314, 0.7205, 0.7925], ["La", 0.5203, 0.8645, 0.6772], ["O", 0.1651, 0.9194, 0.9134], ["Ta", 0.5791, 0.3302, 0.8388], ["O", 0.1671, 0.2194, 0.7839], ["O", 0.3723, 0.6099, 0.9069], ["O", 0.4396, 0.2771, 0.8094], ["La", 0.0134, 0.3144, 0.6718], ["O", 0.1634, 0.5376, 0.6978], ["O", 0.1781, 0.5453, 0.8352], ["O", 0.8164, 0.2128, 0.6439], ["O", 0.0663, 0.5464, 0.8849], ["O", 0.679, 0.9817, 0.7225], ["O", 0.4283, 0.1938, 0.743], ["La", 0.3478, 0.3199, 0.677], ["O", 0.7583, 0.7061, 0.85], ["O", 0.0154, 0.4885, 0.9571], ["O", 0.007, 0.966, 0.9611], ["La", 0.8606, 0.6748, 0.7981], ["O", 0.1472, 0.8154, 0.6463], ["O", 0.502, 0.5267, 0.9566], ["O", 0.7737, 0.3396, 0.9087], ["O", 0.4332, 0.0368, 0.903], ["La", 0.6103, 0.1354, 0.9387], ["O", 0.2883, 0.791, 0.87], ["O", 0.9864, 0.9781, 0.8378], ["La", 0.4811, 0.0839, 0.7854], ["O", 0.1557, 0.1559, 0.9025], ["O", 0.0095, 0.0375, 0.6467], ["Ta", 0.9569, 0.4579, 0.9183], ["O", 0.0251, 0.5187, 0.6466], ["O", 0.8205, 0.6721, 0.646], ["O", 0.4734, 0.6687, 0.7576], ["O", 0.369, 0.6792, 0.9594], ["O", 0.5494, 0.6742, 0.697], ["O", 0.8136, 0.156, 0.9602], ["O", 0.3047, 0.8303, 0.6989], ["Ta", 0.6549, 0.634, 0.6695], ["La", 0.7098, 0.7897, 0.7381], ["O", 0.4103, 0.2071, 0.6442], ["O", 0.6578, 0.3429, 0.9619], ["Ta", 0.8578, 0.8751, 0.8668], ["O", 0.033, 0.3314, 0.9067], ["La", 0.6642, 0.4872, 0.925], ["O", 0.0093, 0.9793, 0.7416], ["O", 0.2395, 0.068, 0.6962], ["O", 0.5939, 0.9554, 0.7964], ["O", 0.4742, 0.5603, 0.8095], ["La", 0.0168, 0.8847, 0.6769], ["Ta", 0.1047, 0.4123, 0.8639], ["O", 0.4342, 0.9676, 0.9635], ["Ta", 0.1602, 0.671, 0.6715], ["La", 0.8214, 0.0581, 0.8098], ["O", 0.7196, 0.8159, 0.792], ["La", 0.5234, 0.9722, 0.8629], ["O", 0.6771, 0.8393, 0.9618], ["O", 0.248, 0.3031, 0.7284], ["O", 0.6153, 0.4487, 0.6866], ["O", 0.8037, 0.723, 0.701], ["Ta", 0.3014, 0.1094, 0.9002], ["O", 0.4162, 0.2608, 0.9241], ["O", 0.9075, 0.1607, 0.7655], ["La", 0.9437, 0.0992, 0.9312], ["O", 0.6378, 0.6769, 0.9074], ["Ta", 0.5396, 0.7277, 0.9343], ["O", 0.726, 0.4637, 0.8186], ["O", 0.1275, 0.2724, 0.9618], ["O", 0.8122, 0.3061, 0.7042], ["O", 0.5518, 0.8847, 0.915], ["O", 0.5055, 0.5096, 0.6437], ["O", 0.2019, 0.3456, 0.6455], ["O", 0.9691, 0.1904, 0.715], ["La", 0.6333, 0.2428, 0.6621], ["O", 0.6819, 0.5684, 0.7566], ["O", 0.5737, 0.4238, 0.8721], ["O", 0.532, 0.0941, 0.7003], ["O", 0.0299, 0.6821, 0.698], ["O", 0.6611, 0.7996, 0.647], ["Ta", 0.3605, 0.0366, 0.7183], ["O", 0.3237, 0.6977, 0.6472], ["La", 0.2004, 0.194, 0.8324], ["Ta", 0.2376, 0.7506, 0.8302], ["O", 0.9343, 0.6266, 0.918], ["O", 0.9125, 0.8797, 0.9062], ["O", 0.068, 0.7348, 0.8231], ["O", 0.6264, 0.1904, 0.8386], ["O", 0.7534, 0.962, 0.8644], ["La", 0.2903, 0.7932, 0.9223], ["O", 0.351, 0.1583, 0.8616], ["O", 0.2613, 0.3883, 0.8671], ["O", 0.8282, 0.6822, 0.961], ["O", 0.3583, 0.9466, 0.8242], ["O", 0.9932, 0.2524, 0.8428], ["Ta", 0.5067, 0.7415, 0.7965], ["O", 0.7001, 0.2173, 0.7603], ["O", 0.1236, 0.792, 0.9619], ["O", 0.3121, 0.9206, 0.752], ["La", 0.497, 0.5969, 0.8629], ["Ta", 0.0786, 0.1666, 0.7464], ["La", 0.4395, 0.4199, 0.7655], ["O", 0.5296, 0.0176, 0.6435], ["La", 0.8168, 0.5251, 0.7224], ["O", 0.9782, 0.6202, 0.7603], ["Ta", 0.7878, 0.1688, 0.7326], ["La", 0.2819, 0.3869, 0.9269], ["O", 0.4784, 0.7667, 0.8383], ["Ta", 0.9905, 0.8066, 0.9381], ["La", 0.1982, 0.6801, 0.7443]]}, "structure_after_r2scan": {"lattice_angstrom": [[9.567, 5.524, 0.0], [-9.567, 5.524, 0.0], [0.0, 0.0, 46.33]], "sites_fractional": [["Ga", 0.0063, 0.5035, 0.6063], ["Ga", 0.1661, 0.8355, 0.6067], ["Ga", 0.0042, 0.0096, 0.6081], ["Ga", 0.1761, 0.3365, 0.6065], ["Ga", 0.3338, 0.6718, 0.6072], ["Ga", 0.3447, 0.1717, 0.6067], ["Ga", 0.5028, 0.5069, 0.6036], ["Ga", 0.6703, 0.8332, 0.6073], ["Ga", 0.5006, 0.9994, 0.6051], ["Ga", 0.6675, 0.3391, 0.595], ["Ga", 0.8365, 0.6742, 0.6061], ["Ga", 0.8328, 0.1725, 0.6065], ["N", 0.1681, 0.6705, 0.5917], ["N", 0.3343, 0.0005, 0.5923], ["N", 0.1757, 0.1704, 0.5925], ["N", 0.3353, 0.5071, 0.5919], ["N", 0.5034, 0.8335, 0.5923], ["N", 0.5016, 0.3408, 0.5893], ["N", 0.6712, 0.6709, 0.5908], ["N", 0.8334, 0.005, 0.5933], ["N", 0.6664, 0.17, 0.5904], ["N", 0.8395, 0.506, 0.5924], ["N", 0.0021, 0.8402, 0.5925], ["N", 0.0056, 0.336, 0.5927], ["Ga", 0.1678, 0.6679, 0.55], ["Ga", 0.3328, 0.9997, 0.5502], ["Ga", 0.1675, 0.1668, 0.5505], ["Ga", 0.3327, 0.5012, 0.5499], ["Ga", 0.5005, 0.8322, 0.5503], ["Ga", 0.497, 0.3338, 0.5478], ["Ga", 0.6675, 0.6679, 0.5494], ["Ga", 0.8333, 1.0, 0.5507], ["Ga", 0.6667, 0.1642, 0.5484], ["Ga", 0.8376, 0.5043, 0.5489], ["Ga", 0.001, 0.8354, 0.5504], ["Ga", 0.0013, 0.3336, 0.5504], ["N", 0.0, 0.5, 0.5357], ["N", 0.1667, 0.8333, 0.5357], ["N", 0.0, 0.0, 0.5357], ["N", 0.1667, 0.3333, 0.5357], ["N", 0.3333, 0.6667, 0.5357], ["N", 0.3333, 0.1667, 0.5357], ["N", 0.5, 0.5, 0.5357], ["N", 0.6667, 0.8333, 0.5357], ["N", 0.5, 0.0, 0.5357], ["N", 0.6667, 0.3333, 0.5357], ["N", 0.8333, 0.6667, 0.5357], ["N", 0.8333, 0.1667, 0.5357], ["Ga", 0.0, 0.5, 0.4935], ["Ga", 0.1667, 0.8333, 0.4935], ["Ga", 0.0, 0.0, 0.4935], ["Ga", 0.1667, 0.3333, 0.4935], ["Ga", 0.3333, 0.6667, 0.4935], ["Ga", 0.3333, 0.1667, 0.4935], ["Ga", 0.5, 0.5, 0.4935], ["Ga", 0.6667, 0.8333, 0.4935], ["Ga", 0.5, 0.0, 0.4935], ["Ga", 0.6667, 0.3333, 0.4935], ["Ga", 0.8333, 0.6667, 0.4935], ["Ga", 0.8333, 0.1667, 0.4935], ["N", 0.1667, 0.6667, 0.4797], ["N", 0.3333, 1.0, 0.4797], ["N", 0.1667, 0.1667, 0.4797], ["N", 0.3333, 0.5, 0.4797], ["N", 0.5, 0.8333, 0.4797], ["N", 0.5, 0.3333, 0.4797], ["N", 0.6667, 0.6667, 0.4797], ["N", 0.8333, 1.0, 0.4797], ["N", 0.6667, 0.1667, 0.4797], ["N", 0.8333, 0.5, 0.4797], ["N", 0.0, 0.8333, 0.4797], ["N", 1.0, 0.3333, 0.4797], ["Ga", 0.1667, 0.6667, 0.4374], ["Ga", 0.3333, 1.0, 0.4374], ["Ga", 0.1667, 0.1667, 0.4374], ["Ga", 0.3333, 0.5, 0.4374], ["Ga", 0.5, 0.8333, 0.4374], ["Ga", 0.5, 0.3333, 0.4374], ["Ga", 0.6667, 0.6667, 0.4374], ["Ga", 0.8333, 1.0, 0.4374], ["Ga", 0.6667, 0.1667, 0.4374], ["Ga", 0.8333, 0.5, 0.4374], ["Ga", 0.0, 0.8333, 0.4374], ["Ga", 1.0, 0.3333, 0.4374], ["N", 0.0, 0.5, 0.4236], ["N", 0.1667, 0.8333, 0.4236], ["N", 0.0, 0.0, 0.4236], ["N", 0.1667, 0.3333, 0.4236], ["N", 0.3333, 0.6667, 0.4236], ["N", 0.3333, 0.1667, 0.4236], ["N", 0.5, 0.5, 0.4236], ["N", 0.6667, 0.8333, 0.4236], ["N", 0.5, 0.0, 0.4236], ["N", 0.6667, 0.3333, 0.4236], ["N", 0.8333, 0.6667, 0.4236], ["N", 0.8333, 0.1667, 0.4236], ["Ga", 0.0, 0.5, 0.3814], ["Ga", 0.1667, 0.8333, 0.3814], ["Ga", 0.0, 0.0, 0.3814], ["Ga", 0.1667, 0.3333, 0.3814], ["Ga", 0.3333, 0.6667, 0.3814], ["Ga", 0.3333, 0.1667, 0.3814], ["Ga", 0.5, 0.5, 0.3814], ["Ga", 0.6667, 0.8333, 0.3814], ["Ga", 0.5, 0.0, 0.3814], ["Ga", 0.6667, 0.3333, 0.3814], ["Ga", 0.8333, 0.6667, 0.3814], ["Ga", 0.8333, 0.1667, 0.3814], ["N", 0.1667, 0.6667, 0.3676], ["N", 0.3333, 1.0, 0.3676], ["N", 0.1667, 0.1667, 0.3676], ["N", 0.3333, 0.5, 0.3676], ["N", 0.5, 0.8333, 0.3676], ["N", 0.5, 0.3333, 0.3676], ["N", 0.6667, 0.6667, 0.3676], ["N", 0.8333, 1.0, 0.3676], ["N", 0.6667, 0.1667, 0.3676], ["N", 0.8333, 0.5, 0.3676], ["N", 0.0, 0.8333, 0.3676], ["N", 1.0, 0.3333, 0.3676], ["H", 0.3333, 1.0, 0.3455], ["H", 0.1667, 0.1667, 0.3455], ["H", 0.3333, 0.5, 0.3455], ["H", 0.5, 0.8333, 0.3455], ["H", 0.6667, 0.6667, 0.3455], ["H", 0.6667, 0.1667, 0.3455], ["H", 0.8333, 0.5, 0.3455], ["H", 0.0, 0.8333, 0.3455], ["H", 1.0, 0.3333, 0.3455], ["Ga", 0.0009, 0.4961, 0.9983], ["Ga", 0.1612, 0.8245, 0.0005], ["Ga", 0.9997, 0.9907, 0.0006], ["Ga", 0.1567, 0.3232, 0.9994], ["Ga", 0.3371, 0.6654, 0.9984], ["Ga", 0.3322, 0.1637, 0.0072], ["Ga", 0.4976, 0.5015, 0.9969], ["Ga", 0.6686, 0.8332, 0.0006], ["Ga", 0.4891, 0.9896, 0.0007], ["Ga", 0.6664, 0.3315, 0.0001], ["Ga", 0.8286, 0.6629, 0.0004], ["Ga", 0.8284, 0.163, 0.9991], ["N", 0.1687, 0.6614, 0.0131], ["N", 0.3244, 0.9934, 0.0152], ["N", 0.1633, 0.1602, 0.0145], ["N", 0.3278, 0.4925, 0.0122], ["N", 0.5004, 0.83, 0.0145], ["N", 0.4982, 0.3348, 0.0132], ["N", 0.662, 0.6621, 0.0139], ["N", 0.8367, 0.9998, 0.0136], ["N", 0.6596, 0.1603, 0.0136], ["N", 0.8353, 0.4984, 0.0132], ["N", 0.9965, 0.8258, 0.015], ["N", 0.9947, 0.3289, 0.0137], ["Ga", 0.1671, 0.6651, 0.0554], ["Ga", 0.3322, 0.9976, 0.0572], ["Ga", 0.1646, 0.166, 0.0568], ["Ga", 0.3329, 0.4993, 0.0548], ["Ga", 0.5, 0.8324, 0.056], ["Ga", 0.5017, 0.3362, 0.0562], ["Ga", 0.6659, 0.666, 0.0557], ["Ga", 0.8336, 0.0003, 0.0557], ["Ga", 0.6661, 0.1657, 0.0556], ["Ga", 0.8348, 0.5005, 0.0555], ["Ga", 0.9995, 0.8323, 0.0564], ["Ga", 0.9989, 0.333, 0.0556], ["N", 0.0, 0.5, 0.0699], ["N", 0.1667, 0.8333, 0.0699], ["N", 0.0, 0.0, 0.0699], ["N", 0.1667, 0.3333, 0.0699], ["N", 0.3333, 0.6667, 0.0699], ["N", 0.3333, 0.1667, 0.0699], ["N", 0.5, 0.5, 0.0699], ["N", 0.6667, 0.8333, 0.0699], ["N", 0.5, 0.0, 0.0699], ["N", 0.6667, 0.3333, 0.0699], ["N", 0.8333, 0.6667, 0.0699], ["N", 0.8333, 0.1667, 0.0699], ["Ga", 0.0, 0.5, 0.1121], ["Ga", 0.1667, 0.8333, 0.1121], ["Ga", 0.0, 0.0, 0.1121], ["Ga", 0.1667, 0.3333, 0.1121], ["Ga", 0.3333, 0.6667, 0.1121], ["Ga", 0.3333, 0.1667, 0.1121], ["Ga", 0.5, 0.5, 0.1121], ["Ga", 0.6667, 0.8333, 0.1121], ["Ga", 0.5, 0.0, 0.1121], ["Ga", 0.6667, 0.3333, 0.1121], ["Ga", 0.8333, 0.6667, 0.1121], ["Ga", 0.8333, 0.1667, 0.1121], ["N", 0.1667, 0.6667, 0.1259], ["N", 0.3333, 1.0, 0.1259], ["N", 0.1667, 0.1667, 0.1259], ["N", 0.3333, 0.5, 0.1259], ["N", 0.5, 0.8333, 0.1259], ["N", 0.5, 0.3333, 0.1259], ["N", 0.6667, 0.6667, 0.1259], ["N", 0.8333, 1.0, 0.1259], ["N", 0.6667, 0.1667, 0.1259], ["N", 0.8333, 0.5, 0.1259], ["N", 0.0, 0.8333, 0.1259], ["N", 1.0, 0.3333, 0.1259], ["Ga", 0.1667, 0.6667, 0.1682], ["Ga", 0.3333, 1.0, 0.1682], ["Ga", 0.1667, 0.1667, 0.1682], ["Ga", 0.3333, 0.5, 0.1682], ["Ga", 0.5, 0.8333, 0.1682], ["Ga", 0.5, 0.3333, 0.1682], ["Ga", 0.6667, 0.6667, 0.1682], ["Ga", 0.8333, 1.0, 0.1682], ["Ga", 0.6667, 0.1667, 0.1682], ["Ga", 0.8333, 0.5, 0.1682], ["Ga", 0.0, 0.8333, 0.1682], ["Ga", 1.0, 0.3333, 0.1682], ["N", 0.0, 0.5, 0.182], ["N", 0.1667, 0.8333, 0.182], ["N", 0.0, 0.0, 0.182], ["N", 0.1667, 0.3333, 0.182], ["N", 0.3333, 0.6667, 0.182], ["N", 0.3333, 0.1667, 0.182], ["N", 0.5, 0.5, 0.182], ["N", 0.6667, 0.8333, 0.182], ["N", 0.5, 0.0, 0.182], ["N", 0.6667, 0.3333, 0.182], ["N", 0.8333, 0.6667, 0.182], ["N", 0.8333, 0.1667, 0.182], ["Ga", 0.0, 0.5, 0.2242], ["Ga", 0.1667, 0.8333, 0.2242], ["Ga", 0.0, 0.0, 0.2242], ["Ga", 0.1667, 0.3333, 0.2242], ["Ga", 0.3333, 0.6667, 0.2242], ["Ga", 0.3333, 0.1667, 0.2242], ["Ga", 0.5, 0.5, 0.2242], ["Ga", 0.6667, 0.8333, 0.2242], ["Ga", 0.5, 0.0, 0.2242], ["Ga", 0.6667, 0.3333, 0.2242], ["Ga", 0.8333, 0.6667, 0.2242], ["Ga", 0.8333, 0.1667, 0.2242], ["N", 0.1667, 0.6667, 0.238], ["N", 0.3333, 1.0, 0.238], ["N", 0.1667, 0.1667, 0.238], ["N", 0.3333, 0.5, 0.238], ["N", 0.5, 0.8333, 0.238], ["N", 0.5, 0.3333, 0.238], ["N", 0.6667, 0.6667, 0.238], ["N", 0.8333, 1.0, 0.238], ["N", 0.6667, 0.1667, 0.238], ["N", 0.8333, 0.5, 0.238], ["N", 0.0, 0.8333, 0.238], ["N", 1.0, 0.3333, 0.238], ["H", 0.3333, 1.0, 0.2601], ["H", 0.1667, 0.1667, 0.2601], ["H", 0.3333, 0.5, 0.2601], ["H", 0.5, 0.8333, 0.2601], ["H", 0.6667, 0.6667, 0.2601], ["H", 0.6667, 0.1667, 0.2601], ["H", 0.8333, 0.5, 0.2601], ["H", 0.0, 0.8333, 0.2601], ["H", 1.0, 0.3333, 0.2601], ["O", 0.2904, 0.6961, 0.7935], ["La", 0.5178, 0.8553, 0.6772], ["O", 0.1621, 0.9103, 0.9138], ["Ta", 0.5663, 0.3064, 0.8403], ["O", 0.1804, 0.2056, 0.7827], ["O", 0.376, 0.5965, 0.9075], ["O", 0.4305, 0.2544, 0.81], ["La", 0.0157, 0.3178, 0.673], ["O", 0.1577, 0.5352, 0.6978], ["O", 0.1241, 0.5193, 0.8364], ["O", 0.8197, 0.2175, 0.6441], ["O", 0.0941, 0.5393, 0.8924], ["O", 0.6993, 0.9731, 0.7181], ["O", 0.4373, 0.1843, 0.744], ["La", 0.3567, 0.3231, 0.6766], ["O", 0.7524, 0.6863, 0.8491], ["O", 0.0153, 0.4791, 0.9584], ["O", 0.0064, 0.9578, 0.9611], ["La", 0.8422, 0.6519, 0.7994], ["O", 0.1476, 0.8162, 0.6463], ["O", 0.5006, 0.5202, 0.9565], ["O", 0.7694, 0.338, 0.9075], ["O", 0.4272, 0.0222, 0.9015], ["La", 0.6064, 0.1264, 0.9363], ["O", 0.2672, 0.7765, 0.87], ["O", 0.975, 0.9603, 0.8372], ["La", 0.4685, 0.0636, 0.787], ["O", 0.1539, 0.1478, 0.9022], ["O", 0.0082, 0.03, 0.6469], ["Ta", 0.9532, 0.4445, 0.92], ["O", 0.0252, 0.5176, 0.6463], ["O", 0.824, 0.675, 0.6455], ["O", 0.4513, 0.6539, 0.7584], ["O", 0.3693, 0.6762, 0.9592], ["O", 0.5395, 0.6593, 0.6959], ["O", 0.8092, 0.1502, 0.9598], ["O", 0.3025, 0.8252, 0.6985], ["Ta", 0.6593, 0.6334, 0.669], ["La", 0.6833, 0.764, 0.7389], ["O", 0.4237, 0.2126, 0.6428], ["O", 0.6607, 0.3349, 0.9614], ["Ta", 0.8471, 0.8567, 0.8659], ["O", 0.0001, 0.2976, 0.9049], ["La", 0.6645, 0.4794, 0.9248], ["O", 0.0519, 0.9823, 0.7336], ["O", 0.2644, 0.0743, 0.6931], ["O", 0.5658, 0.927, 0.8045], ["O", 0.4695, 0.5424, 0.8098], ["La", 0.022, 0.8895, 0.6794], ["Ta", 0.0888, 0.3894, 0.8647], ["O", 0.435, 0.9692, 0.9633], ["Ta", 0.1589, 0.6718, 0.6713], ["La", 0.8002, 0.052, 0.8091], ["O", 0.696, 0.7999, 0.7911], ["La", 0.5068, 0.9441, 0.8611], ["O", 0.6783, 0.8363, 0.9612], ["O", 0.2609, 0.3013, 0.7278], ["O", 0.621, 0.4458, 0.685], ["O", 0.7995, 0.7217, 0.7011], ["Ta", 0.2988, 0.0983, 0.9006], ["O", 0.4135, 0.247, 0.9251], ["O", 0.9087, 0.1065, 0.7644], ["La", 0.9351, 0.0834, 0.9313], ["O", 0.6413, 0.6726, 0.907], ["Ta", 0.5395, 0.7199, 0.9339], ["O", 0.7097, 0.4374, 0.8186], ["O", 0.1248, 0.2667, 0.9617], ["O", 0.8087, 0.2938, 0.709], ["O", 0.5482, 0.8744, 0.9143], ["O", 0.509, 0.5089, 0.6429], ["O", 0.1998, 0.341, 0.6459], ["O", 0.9873, 0.2051, 0.7175], ["La", 0.6314, 0.2313, 0.6644], ["O", 0.6752, 0.5542, 0.7559], ["O", 0.5678, 0.4087, 0.8731], ["O", 0.5364, 0.0759, 0.7022], ["O", 0.0257, 0.6809, 0.6971], ["O", 0.6607, 0.7969, 0.6468], ["Ta", 0.3641, 0.0278, 0.7184], ["O", 0.3209, 0.694, 0.6468], ["La", 0.188, 0.1736, 0.8327], ["Ta", 0.2131, 0.7296, 0.8308], ["O", 0.935, 0.6173, 0.9183], ["O", 0.9112, 0.8703, 0.9055], ["O", 0.0464, 0.7224, 0.8242], ["O", 0.618, 0.1699, 0.8394], ["O", 0.7318, 0.9312, 0.8622], ["La", 0.2813, 0.776, 0.9215], ["O", 0.3484, 0.1512, 0.8619], ["O", 0.2524, 0.3807, 0.8653], ["O", 0.8243, 0.6743, 0.9607], ["O", 0.3325, 0.9267, 0.8236], ["O", 0.9857, 0.2282, 0.8425], ["Ta", 0.4861, 0.7182, 0.7981], ["O", 0.7078, 0.1592, 0.7675], ["O", 0.1205, 0.783, 0.9619], ["O", 0.3082, 0.9088, 0.752], ["La", 0.496, 0.5812, 0.8633], ["Ta", 0.0942, 0.1555, 0.7452], ["La", 0.4351, 0.3965, 0.7672], ["O", 0.5322, 0.0124, 0.6435], ["La", 0.8179, 0.5217, 0.7219], ["O", 0.9698, 0.6056, 0.7602], ["Ta", 0.7976, 0.149, 0.7341], ["La", 0.2803, 0.3741, 0.9268], ["O", 0.4321, 0.7221, 0.8394], ["Ta", 0.9876, 0.7972, 0.9375], ["La", 0.192, 0.6682, 0.7452]]}, "definitions": "The barrier for holes is the channel's valence edge less the insulator's, and that for electrons is the insulator's conduction edge less the channel's. By our own rule, the glass's valence edge passes over one filled level for every 20 anions, which in oxides usually puts it 0.2 to 0.7 eV under the highest, and with nitrogen can put it further. Its conduction edge passes over up to as many empty levels that are spread over fewer than ten atoms.", "run_times": ["r²SCAN and HSE06 on the channel's crystal (4 atoms): 11 s on 16 vCPUs (Intel Xeon).", "melt, quench and vibrations of the glass with PET-MAD, 6 runs (93 atoms): 707 to 1,874 s each on 4 vCPUs (AMD EPYC, Intel Xeon).", "r²SCAN relaxation of the glass in the DFT code, 6 runs (93 atoms): 169 to 746 s each on 16 vCPUs (AMD EPYC, Intel Xeon).", "levels of the glass in the DFT code, once with HSE06 and twice with dielectric-dependent PBE0, 6 runs (93 atoms): 213 to 417 s each on 16 vCPUs (AMD EPYC, Intel Xeon).", "melt and quench of the insulator on the channel with PET-MAD, 10 runs (276 atoms): 1,162 to 3,783 s each on 16 vCPUs (AMD EPYC, Intel Xeon).", "r²SCAN relaxation of the stack in the DFT code, 10 runs (366 atoms): 455 to 1,833 s each on 16 vCPUs (AMD EPYC, Intel Xeon)."]}